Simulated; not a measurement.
{"formula": "Li2CO3", "space_group": "C2/c", "property": "relaxed structure and ground state", "method": {"name": "optB86b-vdW", "program": "VASP 6.6.1", "in_general": "The crystal is relaxed with density functional theory in VASP, a plane-wave PAW code, using optB86b-vdW, a nonlocal van der Waals functional, with spin. DFT starts from a learned potential's guess (PET-MAD or PET-OMat) where that lies near the starting structure, and from the starting structure too where the guess goes far. A few collinear magnetic orders are tried wherever a moment survives, and the relaxation keeps the starting symmetry unless such an order lowers it. All this is at 0 K, for perfectly ordered crystals, without zero-point energy, spin–orbit coupling or a Hubbard U. VASP gives the energies, forces and stresses, and our own optimiser moves the atoms and the cell, with the stress corrected for the finite cutoff."}, "structure": {"cell": {"a": 8.387, "b": 5.002, "c": 6.141, "beta": 114.73}, "sites": [["Li", "8f", 0.1967, 0.0529, 0.3348], ["C", "4e", 0, 0.5661, 0.25], ["O", "4e", 0, 0.8224, 0.25], ["O", "8f", 0.1469, 0.4352, 0.3116]], "relaxed_in": "optB86b-vdW", "starting_structure": "a measured one from the Crystallography Open Database", "before_relaxation": {"space_group": "C2/c", "cell": {"a": 8.353, "b": 4.974, "c": 6.189, "beta": 114.68}, "sites": [["Li", "8f", 0.1955, 0.0557, 0.3312], ["C", "4e", 0, 0.5676, 0.25], ["O", "4e", 0, 0.8231, 0.25], ["O", "8f", 0.1468, 0.4366, 0.3136]]}}, "values": {"volume_Å3_per_atom": 9.75, "density_g_per_cm3": 2.1, "formation_energy_eV_per_atom": -2.013, "band_gap_eV": 5.08, "least_direct_gap_eV": 5.2, "magnetic_order": "none"}, "measured": ["Measured at an unlisted temperature: a = 8.353 Å, b = 4.974 Å, c = 6.189 Å and β = 114.68° (Idemoto et al., Journal of Physics and Chemistry of Solids, 1998; COD 9009642). The relaxed volume is 0.1% larger. In the measured cell, the relaxed fractional coordinates put every atom within 0.03 Å of its measured place."], "notes_on_the_results": {"notes": ["Relaxed Li₂CO₃: space group C2/c, 12 atoms in the primitive cell, 9.75 Å³ per atom, 2.10 g/cm³", "Neighbours: Li has 4 O at 1.90 to 2.01 Å [LiO₄ tetrahedron, angles 94 to 116°]. C has 3 O (1 at 1.28 and 2 at 1.30 Å). O1 has 1 C at 1.28 Å and 2 Li at 1.90 Å. O2 has 1 C at 1.30 Å and 3 Li (1 at 1.95, 1 at 1.97 and 1 at 2.01 Å). The shortest Li–Li distance is 2.70 Å.", "Formation energy: −2.013 eV per atom, from bcc Li (space group Im-3m), graphite (space group P6_3/mmc) and O₂ molecules.", "Magnetism: no moments survive from a start with parallel spins.", "Band gap (optB86b-vdW): 5.08 eV, indirect, from a point near k = (0, 0.67, 0) to Γ. The least direct gap is 5.20 eV, at a point near k = (0.28, 0, −0.13). Here k is in the reciprocal axes of the conventional cell."]}, "run_times": {"this_calculation": ["VASP, optB86b-vdW single point, 2 runs (12 atoms): 28 s (45 k-points, spin-polarised, light settings) and 57 s (180 k-points) on 16 vCPUs.", "The learned potential PET-OMat, finite-difference Hessian to precondition DFT's relaxation (12 atoms): 10 s on 4 vCPUs (Intel Xeon).", "VASP, optB86b-vdW relaxation (12 atoms, 45 k-points, 3 steps): 84 s on 16 vCPUs (Intel Xeon).", "VASP, optB86b-vdW single point with band energies (12 atoms, 72 k-points, bands at 200 k-points): 91 s on 16 vCPUs (AMD EPYC).", "Together these used 70 vCPU-minutes."]}}